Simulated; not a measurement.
{"formula": "CsK3As2O5", "space_group": "Cm", "property": "Bader charges", "method": {"name": "r²SCAN, with Bader's analysis of the density", "program": "our DFT code", "known_error": "In our tests on over 100 crystals, our DFT code's and VASP's mean charges of an element differed by 0.01 e in the median, and by about 0.3 e at most, in perchlorates, where our DFT code's match a calculation with all the electrons."}, "notes": ["Sites are numbered by element in the order of the structure's list, and are given only where an element's atoms differ by 0.05 e or more.", "A Bader charge is not an oxidation state: in a salt it's usually smaller, and in an alloy it also counts how the atoms share the space.", "Our own script averages the atoms' charges, and gives any maximum of the density on a bond between two like atoms of a non-metal or metalloid to those atoms.", "The remaining notes are on the crystal's structure and ground state.", "The gap in r²SCAN is typically 20 to 30% too narrow, by our tests."], "values": {"mean_charges_e": {"Cs": 0.82, "K": 0.85, "As": 1.6, "O": -1.32}, "charges_of_unlike_sites_e": {"O1": -1.27, "O2": -1.33, "O3": -1.32}, "mean_basin_volumes_Å3": {"Cs": 34.9, "K": 20.3, "As": 21.6, "O": 17.6}}, "structure": {"cell": {"a": 9.44, "b": 6.485, "c": 7.53, "beta": 99.82}, "sites": [["Cs", "2a", 0, 0, 0], ["K", "2a", 0.0001, 0, 0.5056], ["K", "2a", 0.3313, 0, 0.36], ["K", "2a", 0.6617, 0, 0.6523], ["As", "2a", 0.3678, 0, 0.8307], ["As", "2a", 0.6552, 0, 0.2053], ["O", "2a", 0.5564, 0, 0.9684], ["O", "4b", 0.0849, 0.2923, 0.3059], ["O", "4b", 0.3856, 0.2071, 0.691]], "relaxed_in": "r²SCAN", "starting_structure": "a calculated one from the Open Quantum Materials Database"}, "ground_state": {"method": "r²SCAN", "program": "our DFT code", "energy_above_hull_meV_per_atom": 43, "magnetic_order": "none"}, "run_times": {"this_property": ["Our DFT code, r²SCAN single point with Bader charges (11 atoms, 192 k-points): 41 s on 4 vCPUs (Intel Xeon)."]}}